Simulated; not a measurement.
{"formula": "ScHf2Ni9", "space_group": "R-3m", "property": "plasma frequency and Fermi velocity", "method": {"name": "r²SCAN", "program": "The DFT code and BoltzTraP2 26.3.1", "known_error": "In our tests on 28 metals, its plasma frequencies missed the measured ones by 13% in the median and were mostly too high, most of all in the magnets Fe and FeSn, at 1.7 and 2.6 times the measured."}, "notes": ["BoltzTraP2 interpolated the bands from 1030 irreducible k-points. The sums over the Fermi surface are at 300 K, without spin–orbit coupling. The plasma frequency is Drude's, unscreened. All electrons are taken to have one mean free path λ, which isn't calculated. Correlations that make electrons heavier are left out.", "These are the figures of the magnetic order that is given, and can change much with that order."], "caution": "The crystal's structure or ground state is in some doubt; see the notes after the results.", "structure": {"cell": {"a": 4.779, "c": 23.437}, "sites": [["Sc", "3a", 0, 0, 0], ["Hf", "6c", 0, 0, 0.1382], ["Ni", "3b", 0, 0, 0.5], ["Ni", "6c", 0, 0, 0.3339], ["Ni", "18h", 0.1644, 0.8356, 0.2489]], "relaxed_in": "r²SCAN", "starting_structure": "a calculated one from the Alexandria database"}, "values": {"plasma_frequency_eV": 2.69, "rms_fermi_velocity_1e5_m_per_s": 2.02, "resistivity_times_mean_free_path_1e-16_ohm_m2": 16.2, "lowest_plasma_frequency_eV": 2.45, "highest_plasma_frequency_eV": 2.8, "resistivity_times_mean_free_path_along_best_axis_1e-16_ohm_m2": 15.1, "resistivity_times_mean_free_path_along_worst_axis_1e-16_ohm_m2": 18.9, "spin_polarisation_of_current_percent": -2}, "ground_state": {"method": "r²SCAN", "program": "dft", "energy_above_hull_meV_per_atom": 62, "magnetic_order": "ferromagnetic", "kind_of_order_is_decided_in_this_method": false}, "notes_on_the_results": {"notes": ["The plasma frequency is 2.80 eV in the ab plane and 2.45 along c, with a root mean square of 2.69.", "The resistivity times λ is 15.1 × 10⁻¹⁶ Ω m² in the ab plane and 18.9 along c, with a harmonic mean of 16.2.", "The mean plasma frequency is 1.88 eV for the majority spin and 1.92 eV for the minority spin, which add in squares. In these sums the two spins have 0.21 and 0.66 states per eV and atom, with root-mean-square velocities of 2.86 and 1.66 × 10⁵ m/s. With one relaxation time, the current's spin polarisation is 2%, in favour of the minority spin.", "The remaining notes are on the crystal's structure and ground state.", "Another structure of this formula, one built by analogy in space group R-3m too but with its atoms arranged differently, lies 52 meV per atom below the crystal.", "The magnetic order is undecided, since the lowest states are too close to rank with confidence. DFT often gives a metal weak moments that the real one lacks, so this one's may not be real."]}, "run_times": {"this_property": ["r²SCAN single point with band energies, 9 runs (12 atoms, 784 k-points, spin-polarised): from 31 s to 3.4 min (both of those: bands at 320 k-points) on 16 vCPUs, summing to 11 min.", "BoltzTraP2, band interpolation and Boltzmann transport, 4 runs (12 atoms, 18 bands): from 7 s (58 irreducible k-points) to 16 s (1,030 irreducible k-points) on 4 vCPUs (AMD EPYC), summing to 38 s.", "Together these used 3.0 vCPU-hours."]}}